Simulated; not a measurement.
{"formula": "MgZnS2", "space_group": "Pmc2_1", "property": "point defect", "of": {"defect": "N on S's site", "site": ["S", "2b", 0.5, 0.3434, 0.8679]}, "method": {"name": "r²SCAN supercell at one k-point, searched from several starting structures in PBEsol, corrected for its size, and set against HSE06's band edges", "program": "VASP 6.6.1, with our DFT code for the band edges and the permittivity, and pydefect 0.10.1 for the correction", "known_error": "Twenty-four acceptors' levels were 0.26 eV from measured ones on average, and mostly too deep; formation energies were 0.5 eV off for Schottky and Frenkel pairs, nearly all in halides, and a like calculation of neutral oxygen vacancies was 0.8 eV off."}, "notes": ["The remaining notes are on the crystal's structure and ground state.", "The gap in r²SCAN is typically 20 to 30% too narrow, by our tests."], "caution": "Some of these results are doubtful; see the notes after them.", "values": {"stable_charges": null, "transition_levels": null, "formation_energy_with_fermi_level_at_valence_band_top_eV": null, "formation_energy_with_fermi_level_in_mid_gap_eV": null}, "structure": {"cell": {"a": 3.906, "b": 6.795, "c": 6.368}, "sites": [["Mg", "2a", 0, 0.1708, 0], ["Zn", "2b", 0.5, 0.336, 0.5], ["S", "2a", 0, 0.1737, 0.3853], ["S", "2b", 0.5, 0.3434, 0.8679]], "relaxed_in": "r²SCAN", "starting_structure": "a calculated one from the Alexandria database"}, "ground_state": {"method": "r²SCAN", "program": "our DFT code", "energy_above_hull_meV_per_atom": 26, "magnetic_order": "none"}, "notes_on_the_results": {"notes": ["Charges from +3 to −1 were calculated, in a supercell of 48 atoms whose images lie 10.1 Å apart. There, at one mean-value k-point, away from Γ, VASP relaxed 22 defect structures with PBEsol, and then, with r²SCAN, the best at each charge that the defect held. A relaxation stops, often at its first step in the second functional, once it is predicted to gain under 4 meV more in the first or 8 meV in the second, and that gain is counted. One that runs out of steps may have up to 50 meV left. The size correction (after Kumagai and Oba) uses a static permittivity of 7.1 to 7.6 by axis. Of two sites it is on the one that is lowest at a charge of −1, by 0.13 eV in PBEsol. Its other charges were started only there, and on another site its levels may differ.", "The band edges are HSE06's, by our DFT code, 3.9 eV apart. Aligned by the mean electrostatic potential, HSE06's valence-band top lies 0.45 eV below r²SCAN's, and its conduction-band bottom 0.12 eV above r²SCAN's, whose gap is 3.31 eV with the supercell's settings. Unless it is said below, a deep level stays put while those edges move, so its depth changes by that edge's shift.", "The defect's levels aren't settled, since at a charge of +3 the whole cell rearranged. Started from the same rearrangement, the perfect supercell gains nothing that matters in PBEsol, so the rearrangement is the defect's own, and reaches too far for this cell.", "The study goes on without counting those runs of the defect, so none of the numbers below is settled. As the Fermi level rises through the gap, the defect's charge goes from +2 to 0, then −1. (+2/0) lies 0.45 eV above the valence-band top and 3.44 eV below the conduction-band bottom. It takes more than one electron at once (negative U), and there the charge +1 lies 0.66 eV higher. (0/−1) lies 0.89 eV above the valence-band top and 2.99 eV below the conduction-band bottom. A missing state could only deepen the acceptor level.", "At a charge of −1, it has 2 Zn at 1.95 Å and 2 Mg at 2.02 Å, where S had 2 Zn at 2.34 Å and 2 Mg at 2.43 Å. At a charge of 0, with one unpaired electron and 73% of the atoms' spin on one N, it has 2 Zn at 2.02 Å and 2 Mg at 2.15 to 2.22 Å, where S had 2 Zn at 2.34 Å and 2 Mg at 2.43 Å. At a charge of +2, with one unpaired electron and 77% of the atoms' spin on one N, it has 1 S at 1.69 Å, 1 Zn at 1.93 Å and 1 Mg at 2.17 Å, where S had 2 Zn at 2.34 Å and 2 Mg at 2.43 Å (of which 1 Mg is now 4.47 Å away and 1 Zn is now 4.51 Å away), and lies 2.1 Å off the site.", "Formation energy, not settled: 1.69 eV with the Fermi level in mid-gap (1.85 eV at the valence-band top and −0.25 eV at the conduction-band bottom), under the conditions of growth that favour the defect most, with chemical potentials, counted from the elements at 0 K, of −1.03 eV for N and −1.96 eV for S, in equilibrium with N₂ gas at 1000 K and 1 bar, elemental Zn and solid ZnS from the Materials Project. Where the energy is below zero, the defect would form until it had moved the Fermi level. These energies put the crystal 26 meV per atom above its competing phases of other formulas, which is within the functional's error, so it is taken as level with them, which narrows the chemical potentials' range or fixes them.", "At a charge of 0 the defect can capture an electron from the conduction-band bottom, which frees 2.99 eV. Its luminescence isn't settled, since its levels aren't, so these numbers are only for information. The atoms then move, by 2.1 amu^½ Å in mass-weighted distance, and give 0.68 eV to phonons, so the emission peaks at 2.32 eV. Of that relaxation, 0.18 eV is the correction for the cell's size, mostly for the ions' polarisation beyond it. The motion and its forces are only those within the cell. By the forces that set off that motion, the phonons' mean energy is 40 meV, and so the Huang–Rhys factor is 17. That makes the band 0.39 eV wide at half its height in the cold, and 0.48 eV at 300 K. The two states' parabolas cross 2.0 eV up, which is the classical barrier to capture without light. Any error in HSE06's gap passes into these energies.", "At a charge of +3 at least one starting structure didn't settle, or rearranged the whole cell, and is left out.", "These further numbers aren't settled. Another state at a charge of +3 isn't counted, since the whole cell rearranged. If it is counted, then by r²SCAN's own states, at +3, +2, +1, 0 and −1, the uncounted state at a charge of +3 misses being stable by 0.33 eV.", "At a charge of +2 it has moved so far that it is really an interstitial beside a vacancy. Only the nearest neighbours are listed, so longer bonds may be left out."]}, "run_times": {"this_property": ["Our DFT code, r²SCAN single point (8 atoms, 54 k-points): 7 s on 4 vCPUs (AMD EPYC).", "Our DFT code, HSE06 single point with band energies (8 atoms, 45 k-points, bands at 1 k-point): 25 s on 16 vCPUs (AMD EPYC).", "Our DFT code, r²SCAN single point with band energies (8 atoms, 128 k-points, bands at 4 k-points): 10 s on 4 vCPUs (AMD EPYC).", "Our DFT code, r²SCAN DFPT Γ-point phonons, permittivity and Born charges with their ground state (8 atoms, 54 k-points, further k-points of its own for the field's response): 44 s on 16 vCPUs (Intel Xeon).", "pydefect, finite-size charge corrections, 26 runs: 2 to 4 s each on 4 vCPUs (AMD EPYC), summing to 89 s.", "Its runs, timed or not, include those on the perfect crystal, and any on an element, but not those behind its hull of competing phases."]}}